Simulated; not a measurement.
{"fragment": "CH3CHOH", "formula": "C2H5O", "covered_by": "CO*, 10 in the cell, or 9.9 a nm²", "face": "Rh(111)", "about": "Part of a network of reactions for the thermal atomic layer deposition of Rh on itself. The slab was cut from the crystal at rev-vdW-DF2's lattice (a = 3.811 Å), and is 6.6 Å thick, with its lowest 50% of atoms held. In rev-vdW-DF2's tests of this slab with Cl, CO and an adatom, a finer k-mesh than the energies' moved an energy of adsorption by up to 0.01 eV (0.6%), a wider cell (where the site was the same) by 0.04 eV (2.1%), and more held layers by 0.06 eV (3.0%), where the percentages are of those energies' mean size. The clean slab has no moment in rev-vdW-DF2, but r²SCAN+rVV10 has a magnetic state that is 3 meV an atom lower, which isn't used.", "method": "Plane-wave PAW DFT in our DFT code. rev-vdW-DF2 made the structures and vibrations, from starts that learned potentials proposed, and r²SCAN+rVV10, optB88-vdW and RPBE are single points on those structures. optB88-vdW is close kin to rev-vdW-DF2, so their agreement shows little. RPBE has no dispersion, so it binds large fragments too weakly, to the slab and to each other. A star marks what is adsorbed. Energies are electronic, with no zero-point energy unless they say so. PET-MAD ran with D3 dispersion. The slab is Rh64, with its lowest 32 atoms held, in a cell of 1.01 nm² by 25 Å, with a dipole correction. Its k-mesh is 2×2 shifted for structures and 3×3 shifted for energies, which are extrapolated from a Gaussian smearing of 0.2 eV. Each energy had a search for lower electronic states. rev-vdW-DF2's also tested for a magnet, and the other methods have spin only where it found one. In a bond or a structure the slab's atoms are marked (s) and the layer's (l), and z is from the slab's highest atom under the layer alone. Atoms count as bonded within 1.22 times the sum of their covalent radii plus 0.1 Å, and hollows of different stacking aren't told apart. Wavenumbers are with the slab held still, so by the reduced mass the stretch of a bond to one of its atoms is too low, by up to about half where that atom is much the lighter. The layer is held still too, so the stretch of a heavy atom's bond to one of its light atoms can be several times too low. The layer's copies are spectators, and whatever the equation names is added to them. Every structure has that same count, which stay whole on the slab but are arranged anew, and its energy is taken against the layer alone, as its own search arranged it, which needn't be the lowest way. What is added can squeeze the spectators into the rest of a small cell, which can cost more than on a wide face at this coverage. Only a metal atom that is added, bare or in a complex, may bond to spectators, and not if one of its ligands is their like. Any other bond to one counts as another species, and so as another step. Whether such a layer would form, or last at a process's temperature, isn't tested here.", "the_layer_alone_in_rev-vdW-DF2": {"copies_by_their_bonds": {"C to 3 Rh": 6, "C to 2 Rh": 2, "C to 1 Rh": 2}}, "known_errors": ["Against 9 binding energies of H, O and small molecules on Ru, Rh and Ir, derived from measurements, the mean absolute error was 0.33 eV (29% of the mean size) in rev-vdW-DF2, 0.49 (43%) in r²SCAN+rVV10, 0.33 (29%) in optB88-vdW and 0.29 (25%) in RPBE. In rev-vdW-DF2, all of them were too strong. RPBE's error is mostly that of NH₃ and two alkanes, which it binds too weakly or not at all. In rev-vdW-DF2, 7 differences between them of over 0.2 eV (0.61 on average) were 25% off, and 100% had the right sign. So rev-vdW-DF2 missed our pass mark (0.2 eV and 25%, with differences under 50% off and 85% right in sign). Trends between faces are barely tested. No measured case had a halogen, a precursor or a large ligand, or was on Mo or a compound.", "That check is of clean faces. Among spectators only two values were checked, water's binding among O on Ru and CO's barrier to burning among O on Rh (with 0.44 of a layer, against the measured 0.5), and the mean absolute error was 0.18 eV (20% of the mean size) in rev-vdW-DF2, 0.33 (37%) in r²SCAN+rVV10, 0.18 (21%) in optB88-vdW and 0.27 (30%) in RPBE. These are too few for a pass.", "A lower arrangement may exist. A fragment that is no step's reactant has seldom had such a start.", "Of 161 random states and tops on covered faces, a search twice as long from another seed found one lower by over 0.1 eV for 29 (18%), by 1.12 eV at most, and only a higher one for 25. It found one for 1 of the 2 that had none.", "In 14 random cases with no spin in the narrower cells, VASP's r²SCAN+rVV10 gave the saddles' heights over their two ends within 0.008 eV of this program's on average (1.0% of their mean size), and 0.04 eV at worst."], "search": "The learned potential PET-MAD relaxed 72 starts, and then 32 changes to the lowest. Some were set aside, as it bonded to a spectator (2 starts). Another learned potential relaxed the lowest again. DFT relaxed 5 of the proposed structures.", "reaction": "2 CH4(g) + H2O(g) → CH3CHOH* + 2.5 H2(g)", "its_energy_eV": {"covered": {"rev-vdW-DF2": 1.23, "r²SCAN+rVV10": 1.35, "optB88-vdW": 1.16, "RPBE": 2.18, "range": "1.02 eV, 69% of their mean size (0.19 eV without RPBE)", "signs": "agree"}, "clean": {"rev-vdW-DF2": 1.3, "r²SCAN+rVV10": 1.3, "optB88-vdW": 1.25, "RPBE": 2.47}}, "rise_from_the_clean_face_eV": {"rev-vdW-DF2": -0.07, "r²SCAN+rVV10": 0.05, "optB88-vdW": -0.09, "RPBE": -0.29, "range": "0.34 eV, 272% of their mean size (0.14 eV without RPBE)", "signs": "differ"}, "in_rev-vdW-DF2": {"bonded": "it lies clear of the slab", "bonded_on_the_clean_face": "C to 1 Rh; O to 1 Rh", "bonds_to_the_slab_Å": "none, and the nearest contact is 3.71 Å", "own_bonds_Å": {"C1–H2": 1.1, "C1–H3": 1.11, "C1–H4": 1.09, "C1–C5": 1.46, "C5–H6": 1.09, "C5–O7": 1.26, "O7–H8": 1.04}, "bader_charge_e": 0.85, "bader_charges_e": {"C1": 0.02, "H2": 0.11, "H3": 0.08, "H4": 0.06, "C5": 0.84, "H6": 0.17, "O7": -1.1, "H8": 0.65}, "work_function_eV": {"the_layer_alone": 7.07, "with_it": 5.16}, "wavenumbers_cm-1": "45 71 77 139 154 179 278 503 767 908 1050 1096 1133 1314 1322 1384 1402 1436 1603 2545 2936 2997 3072 3088", "to_the_nearest_spectators_Å": ["H8–O(l) 1.52", "H6–O(l) 2.15", "H6–O(l) 2.42"], "structure_Å": "C1 0.00 0.00 5.20; H2 -0.11 -0.97 4.70; H3 1.03 0.00 5.60; H4 -0.73 0.14 6.00; C5 -0.07 1.06 4.19; H6 0.59 1.02 3.32; O7 -0.79 2.08 4.38; H8 -0.73 2.76 3.61; O(l) -0.61 3.81 2.51; O(l) 2.08 2.35 2.53; O(l) 1.92 -0.83 2.47"}, "notes": ["CH3CHOH* is bound differently on the clean face (C to 1 Rh; O to 1 Rh), so the two faces' values are of unlike states."], "doubts": ["Some of these results are doubtful; see the notes after them."], "notes_on_the_results": {"doubts": ["CH3CHOH* has no bond to the surface, but a Bader charge of +0.85 e in rev-vdW-DF2. The energy of such a transfer of charge depends on the cell's area, and these functionals tend to overstate it."]}, "run_times": ["a search for a fragment's layers with the learned potential PET-MAD (104 atoms): 1,546 s on 16 vCPUs (AMD EPYC).", "anneals by molecular dynamics, and relaxations with a learned potential, and not DFT (84 atoms): 80 s on one shared H100.", "relaxations with a learned potential, and not DFT, 2 runs (84 to 92 atoms): 2 s each on one shared H100.", "rev-vdW-DF2 relaxation of a slab in our DFT code, 9 runs (84 to 92 atoms): 51 to 376 s each on 16 vCPUs (AMD EPYC, Intel Xeon).", "rev-vdW-DF2 single point on a slab in our DFT code, with a search for lower electronic states, 3 runs (84 to 92 atoms): 80 to 1,088 s each on 16 vCPUs (AMD EPYC, Intel Xeon).", "a search for a fragment's poses with the learned potential PET-MAD (72 atoms): 464 s on 16 vCPUs (AMD EPYC).", "a search for a fragment's poses among spectators with the learned potential PET-MAD (92 atoms): 424 s on 16 vCPUs (AMD EPYC).", "r²SCAN+rVV10 single point on a slab in our DFT code, with a search for lower electronic states, 2 runs (84 to 92 atoms): 171 to 333 s each on 16 vCPUs (AMD EPYC, Intel Xeon).", "optB88-vdW single point on a slab in our DFT code, with a search for lower electronic states, 2 runs (84 to 92 atoms): 48 to 74 s each on 16 vCPUs (AMD EPYC).", "RPBE single point on a slab in our DFT code, with a search for lower electronic states, 2 runs (84 to 92 atoms): 43 to 83 s each on 16 vCPUs (AMD EPYC).", "rev-vdW-DF2 force constants of an adsorbate by finite differences in our DFT code, 2 runs (92 atoms): 498 to 991 s each on 16 vCPUs (AMD EPYC, Intel Xeon)."]}